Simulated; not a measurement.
{"formula": "Bi2TeSe2", "space_group": "R-3m", "property": "effective masses", "method": {"name": "r²SCAN+rVV10 without spin–orbit coupling or phonons, as the bare bands' conductivity masses, averaged over each edge's carriers at 300 K", "program": "The DFT code and BoltzTraP2 26.3.1", "known_error": "In our tests on two lead chalcogenides, of whose gaps spin–orbit coupling takes much, masses without it were about four times the measured ones or more."}, "notes": ["A carrier's mass is the harmonic mean over directions.", "The distance to the next band is the least at one k-point, among the states within 0.1 eV of the edge.", "The remaining notes are on the crystal's structure and ground state.", "The ground state's two gaps alone don't show whether spin–orbit coupling has inverted the bands.", "Without spin–orbit coupling, the gap in r²SCAN+rVV10 of a compound of Pb, Bi or Po can be far wider than the real one, as it is in PbTe and Bi₂Te₃.", "With spin–orbit coupling a gap in r²SCAN+rVV10 is usually too narrow, unless the bands are inverted, so it needn't be nearer the real one than the gap without."], "caution": "Some of these results are doubtful; see the notes after them.", "values": {"electron_mass_mₑ": 0.18, "electron_masses_by_direction_mₑ": {"in the ab plane": 0.13, "along c": 0.78}, "electron_density_of_states_mass_mₑ": 0.43, "effective_density_of_conduction_states_at_300_K_per_cm3": 7.1e+18, "conduction_bottom_at": "Γ", "distance_to_the_next_conduction_band_eV": 0.48, "hole_mass_mₑ": 0.57, "hole_masses_by_direction_mₑ": {"in the ab plane": 0.42, "along c": 1.9}, "hole_density_of_states_mass_mₑ": 0.93, "effective_density_of_valence_states_at_300_K_per_cm3": 2.3e+19, "valence_top_at": "Γ", "distance_to_the_next_valence_band_eV": 0.41}, "structure": {"cell": {"a": 4.235, "c": 29.878}, "sites": [["Bi", "6c", 0, 0, 0.4043], ["Te", "3a", 0, 0, 0], ["Se", "6c", 0, 0, 0.2122]], "relaxed_in": "r²SCAN+rVV10", "starting_structure": "a calculated one from the Materials Project"}, "ground_state": {"method": "r²SCAN+rVV10", "program": "dft", "energy_above_hull_meV_per_atom": 41, "magnetic_order": "none"}, "notes_on_the_results": {"notes": ["Spin–orbit coupling, which is left out, takes much of HSE06's gap, so the real masses may be far from these, and even several times lighter.", "Spin–orbit coupling may invert these bands, which would make these masses false.", "The remaining notes are on the crystal's structure and ground state.", "Another structure of this formula, one from the Materials Project in space group R3m, lies 40 meV per atom below the crystal."]}, "run_times": {"this_property": ["r²SCAN+rVV10 single point with band energies (5 atoms, 200 k-points, bands at 49 k-points): 8 s on 4 vCPUs (AMD EPYC).", "r²SCAN+rVV10 single point with band energies, 5 runs (5 atoms, 200 k-points): from 7 s (bands at 262 k-points) to 23 s (bands at 320 k-points) on 16 vCPUs, summing to 56 s.", "BoltzTraP2, band interpolation and Boltzmann transport (5 atoms, 3 bands, 802 irreducible k-points): 34 s on 4 vCPUs (AMD EPYC).", "Together these used 18 vCPU-minutes."]}}